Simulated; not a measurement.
{"formula": "Lu2MgFeO6", "space_group": "P-1", "property": "refractive index and optical absorption", "method": {"name": "r²SCAN+U by independent particles, moved to HSE06's gap, without excitons, local fields, phonons or spin–orbit coupling", "program": "dft", "known_error": "We have no test on magnets, and in our tests on 54 other crystals with direct gaps over 1.2 eV, it missed the refractive index measured below the gap by 3% on average."}, "notes": ["r²SCAN puts lutetium's filled 4f level too high, so it may form the valence top here or mix into it, where a real crystal's doesn't.", "The onsets share the error of HSE06's gap. In our tests on 44 magnetic insulators of 3d metals, HSE06 missed the measured gap, mostly an edge of absorption, by 0.7 eV on average, and was usually too wide.", "The remaining notes are on the crystal's structure and ground state.", "In our tests on oxides, the gap in r²SCAN with a U missed measured ones by 0.5 eV on average, and was about as often too wide as too narrow.", "r²SCAN+U can choose the wrong magnetic order, or give one to a crystal that really has none.", "With a U, an order of the d orbitals can distort a crystal far more than it really does."], "caution": "Some of these results are doubtful; see the notes after them.", "structure": {"cell": {"a": 5.153, "b": 5.335, "c": 5.383, "alpha": 117.02, "beta": 93.3, "gamma": 117.58}, "sites": [["Lu", "2i", 0.2289, 0.4486, 0.7326], ["Mg", "1a", 0, 0, 0], ["Fe", "1f", 0.5, 0, 0.5], ["O", "2i", 0.1992, 0.0225, 0.3386], ["O", "2i", 0.244, 0.8536, 0.711], ["O", "2i", 0.303, 0.4973, 0.1637]], "relaxed_in": "r²SCAN+U (U = 2.5 eV on Fe)", "starting_structure": "a guess, made by putting other elements into a known structure and scaling its cell"}, "values": {"refractive_index_at_long_wavelengths": 2.25, "electronic_permittivity": 5.05, "refractive_index_at_589_nm": 2.41, "refractive_index_at_589_nm_by_polarisation": {"at 57° from b": 2.14, "at 33° from b": 2.48, "at 29° from a": 2.57}, "birefringence_at_long_wavelengths": 0.293, "birefringence_at_589_nm": 0.429, "abbe_number": null, "onset_of_direct_absorption_at_1_per_μm_eV": 2.93, "onset_above_band_gap_eV": 0.7, "onset_of_direct_absorption_at_10_per_μm_eV": 3.0, "direct_absorption_at_589_nm_per_μm": 0, "efficiency_of_an_ideal_solar_cell_0.5_μm_thick_by_direct_absorption_percent": 8.1}, "ground_state": {"method": "r²SCAN+U", "program": "dft", "energy_above_hull_meV_per_atom": 109, "magnetic_order": "antiferromagnetic"}, "notes_on_the_results": {"notes": ["Every transition is moved up by 1.21 eV, which makes the least direct gap 2.25 eV, as in HSE06. The band gap in HSE06 is 2.23 eV, and without phonons nothing is absorbed between the two.", "The transition across r²SCAN+U's least direct gap is forbidden or nearly so: its Kane energy 2|p|²/m is under 0.01 eV. No transition at that point up to 3.0 eV higher has a mean Kane energy of 1 eV.", "Direct absorption that is under 1 per μm, but can still matter in a thick piece, begins at the least direct gap of 2.25 eV.", "Some polarisation reaches 1 per μm at 2.60 eV, but from 2.72 to 2.92 eV none does, and only at 2.99 eV do they all. The first polarisation lies at 22° from a and the last at 35° from a, 53° apart. In between, the strongest absorption falls back to 0.00 per μm, at 2.84 eV.", "Up to 9 eV, the mean ε₂, smoothed by 0.1 eV, has peaks of 4.1 at 3.6 eV, 3.8 at 4.4 eV, 3.8 at 5.4 eV and 2.9 at 6.3 eV.", "The mean index rises by 0.1756 from 656 to 486 nm, for an Abbe number of 8.0, which doesn't count, since the crystal absorbs at or near those wavelengths.", "Sunlight (AM1.5G) offers 10.2 mA/cm² above the band gap of 2.23 eV, of which a film 500 nm thick on a mirror, with no reflection at its front, absorbs 4.6. With only the radiative loss of a perfect absorber with that gap, a film's efficiency would be 8.1%. That is as uncertain as the absorption near the edge.", "The shift exceeds the gap that it corrects, so the strength of the absorption near the edge is uncertain. Where that absorption is strong, the index is uncertain too, even at long wavelengths. In a magnet one shift for all transitions is crude, and those within an ion's own shell, which colour many such crystals, are missing.", "A weaker band lies below the main absorption, and the onset at 1 per μm may be either's.", "The remaining notes are on the crystal's structure and ground state.", "The crystal's relaxation began in space group R-3 with 10 atoms in the primitive cell, and didn't keep that symmetry."]}, "run_times": {"this_property": ["HSE06 single point with band energies (20 atoms, 32 k-points, bands at 1 k-point, spin-polarised): 61 s on 16 vCPUs (Intel Xeon).", "r²SCAN+U single point with independent-particle optics (20 atoms, 192 k-points, 48-point k-mesh for the optics, 194 bands, k·p interpolation between the k-points, spin-polarised): 2.2 min on 16 vCPUs (Intel Xeon).", "r²SCAN+U single point with independent-particle optics (20 atoms, 192 k-points, 1 k-point for the optics, 55 empty bands, spin-polarised): 47 s on 16 vCPUs (Intel Xeon).", "Together these used 65 vCPU-minutes."]}}